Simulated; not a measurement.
{"formula": "Fe5Si3", "space_group": "P6_3/mcm", "property": "surface energy and work function", "of": {"face": "(0 0 0 1)", "terminations": ["Fe3Si3, with 2 Fe at 1.17 Å beneath it as cut", "2 Fe, with Fe3Si3 at 1.17 Å beneath it as cut"]}, "method": {"name": "r²SCAN on a slab", "program": "dft", "known_error": "In our r²SCAN tests on four faces of Fe and Ni, work functions were 0.25 to 1.0 eV too low, and Fe's mean surface energy matched measurement; other magnets' are untested."}, "notes": ["The slab was started in the crystal's magnetic order, and no other was tried at the face.", "The surface stress is rough: in our test on one face of a metal, it went from 0.8 to 1.9 N/m with the mesh and the thickness.", "The moments are sizes, for each element's outermost atoms, however deep those lie. Each is within a sphere whose radius is about 0.4 of its atom's shortest bond, so a change in that bond at the face changes the value by that alone.", "The cut breaks 35.8 Fe–Fe (2.34 to 2.92 Å) and 30.7 Fe–Si (2.35 to 2.59 Å) bonds per nm², for the two new faces together.", "The slab's two sides differ, so its energy and stress are their means, and any pair of numbers is in the order of the terminations.", "The slab is bare and stoichiometric. A learned potential (PET-OMat) chose its cut and starting positions, from which r²SCAN relaxed it, with its middle held. A reconstruction may have been missed, and no other thickness was tried.", "The remaining notes are on the crystal's structure and ground state.", "r²SCAN puts the magnetic metals Cr, Fe and Co too low in energy beside many of their compounds, so one that has been made can seem unstable, most of all where that element is among its competing phases.", "r²SCAN can give a metal moments that are too large, or that the real one lacks, and can choose the wrong order."], "caution": "The crystal's structure or ground state is in some doubt; see the notes after the results.", "values": {"mean_surface_energy_J_per_m2": 1.9, "work_function_eV": [4.53, 3.78], "mean_tensile_surface_stress_averaged_over_directions_N_per_m": 0.4, "outer_atoms_move_out_from_slab_middle_A": [{"Fe": -0.31, "Si": -0.04}, {"Fe": 0.04}], "moment_within_spheres_of_topmost_atoms_μB": [{"Fe": {"least": 2.34, "greatest": 2.64}}, {"Fe": 2.61}], "their_moment_within_spheres_in_the_crystal_μB": [{"Fe": {"least": 2.15, "greatest": 2.45}}, {"Fe": 1.7}]}, "structure": {"cell": {"a": 6.72, "c": 4.67}, "sites": [["Fe", "4d", "1/3", "2/3", 0], ["Fe", "6g", 0.2345, 0, 0.25], ["Si", "6g", 0.6012, 0, 0.25]], "relaxed_in": "r²SCAN", "starting_structure": "a measured one from the Crystallography Open Database", "slab": {"atoms": 96, "thickness_A": 14.0, "surface_cell": {"a": 6.8, "b": 11.51, "gamma": 90.0}}}, "ground_state": {"method": "r²SCAN", "program": "dft", "energy_above_hull_meV_per_atom": 6, "magnetic_order": "antiferromagnetic"}, "notes_on_the_results": {"notes": ["Another cut of this face gives 1.84 J/m².", "The remaining notes are on the crystal's structure and ground state.", "In its magnetic order, a distortion strains the crystal by up to 1.2% and shifts atoms by up to 0.09 Å, which is averaged out in the structure that is given."]}, "run_times": {"this_property": ["The learned potential PET-OMat, first guess at the structure, which DFT may not use (32 atoms): 8 s on 4 vCPUs (Intel Xeon).", "The learned potential PET-OMat, screening and relaxations of candidate slabs, 3 runs (at most 96 atoms): from 49 s (1 face) to 94 s (7 faces) on 16 vCPUs, summing to 3.6 min.", "r²SCAN relaxation in a fixed cell, 3 runs (spin-polarised, cell with vacuum): from 5.7 min (32 atoms, 48 k-points, 5 steps) to 5.3 h (96 atoms, 24 k-points, 6 steps) on 16 vCPUs (AMD EPYC), summing to 6.7 h.", "r²SCAN relaxation in a fixed cell (96 atoms, 24 k-points, spin-polarised, cell with vacuum, 6 steps): 31 min on 32 vCPUs (AMD EPYC).", "r²SCAN single point, 4 runs (spin-polarised): from 8.3 min (32 atoms, 630 k-points) to 35 min (96 atoms, 35 k-points, cell with vacuum) on 32 vCPUs, summing to 90 min.", "r²SCAN single point, 3 runs (32 atoms, spin-polarised): from 2.5 min (560 k-points) to 2.8 min (96 k-points, cell with vacuum) on 16 vCPUs (AMD EPYC), summing to 7.9 min.", "Together these used 175 vCPU-hours.", "These runs were for 4 cuts of its faces together."]}}